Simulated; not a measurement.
{"formula": "P2N6H10S", "space_group": "P2_1/c", "property": "point defect", "of": {"defect": "interstitial N"}, "method": {"name": "r²SCAN+rVV10 supercell at one k-point, searched from several starting structures in PBEsol, corrected for its size, and set against HSE06's band edges", "program": "VASP 6.6.1, with our DFT code for the band edges and the permittivity, and pydefect 0.10.1 for the correction"}, "notes": ["Charges from +3 to −3 were calculated, in a supercell of 152 atoms whose images lie 11.7 Å apart. There, at one mean-value k-point, away from Γ, VASP relaxed 23 defect structures with PBEsol, and then, with r²SCAN+rVV10, the best at each charge that the defect held. A relaxation stops, often at its first step in the second functional, once it is predicted to gain under 4 meV more in the first or 8 meV in the second, and that gain is counted. One that runs out of steps may have up to 50 meV left. The size correction (after Kumagai and Oba) uses a static permittivity of 4.4 to 6.3 by axis.", "Each charge's spin was chosen at a k-point that splits degenerate levels, and in PBEsol unless another came close there, so a higher one may be the true one. Only its likeliest places were calculated, so a lower one may have been missed. Only the nearest neighbours are listed, so longer bonds may be left out.", "The remaining notes are on the crystal's structure and ground state.", "In a crystal of molecules, the gap in r²SCAN+rVV10 was typically 35 to 45% narrower than by G₀W₀ in our tests."], "caution": "Some of these results are doubtful; see the notes after them.", "structure": {"cell": {"a": 9.954, "b": 7.555, "c": 9.862, "beta": 107.38}, "sites": [["P", "4e", 0.1345, 0.0851, 0.2152], ["P", "4e", 0.3074, 0.6985, 0.6583], ["N", "4e", 0.0125, 0.5631, 0.2424], ["N", "4e", 0.0803, 0.2203, 0.0761], ["N", "4e", 0.1689, 0.6159, 0.6813], ["N", "4e", 0.2995, 0.5895, 0.1267], ["N", "4e", 0.339, 0.6026, 0.523], ["N", "4e", 0.4389, 0.6881, 0.8076], ["H", "4e", -0.0053, 0.1758, -0.0031], ["H", "4e", 0.0186, 0.0389, 0.6769], ["H", "4e", 0.0581, 0.6766, 0.2208], ["H", "4e", 0.1569, 0.242, 0.5329], ["H", "4e", 0.2691, 0.542, 0.0261], ["H", "4e", 0.263, 0.5242, 0.4601], ["H", "4e", 0.2971, 0.4998, 0.2027], ["H", "4e", 0.3993, 0.6631, 0.4693], ["H", "4e", 0.4516, 0.5649, 0.8517], ["H", "4e", 0.4687, 0.2347, 0.7032], ["S", "4e", 0.2975, 0.2078, 0.3538]], "relaxed_in": "r²SCAN+rVV10", "starting_structure": "a calculated one from the Materials Project"}, "values": {"stable_charges": null, "transition_levels": null, "formation_energy_with_fermi_level_at_valence_band_top_eV": null, "formation_energy_with_fermi_level_in_mid_gap_eV": null}, "ground_state": {"method": "r²SCAN+rVV10", "program": "our DFT code", "energy_above_hull_meV_per_atom": 0, "magnetic_order": "none"}, "notes_on_the_results": {"notes": ["The band edges are HSE06's, by our DFT code, 5.7 eV apart. Aligned by the mean electrostatic potential, HSE06's valence-band top lies 0.50 eV below r²SCAN+rVV10's, and its conduction-band bottom 0.39 eV above r²SCAN+rVV10's, whose gap is 4.76 eV with the supercell's settings. Unless it is said below, a deep level stays put while those edges move, so its depth changes by that edge's shift.", "The defect's levels aren't settled, since at a charge of +3 a run didn't finish or didn't settle.", "The study goes on without counting those runs of the defect, so none of the numbers below is settled. As the Fermi level rises through the gap, the defect's charge goes from +1 to 0, then −1, then −3. (+1/0) lies 1.10 eV above the valence-band top and 4.55 eV below the conduction-band bottom. (0/−1) lies 2.56 eV above the valence-band top and 3.09 eV below the conduction-band bottom. (−1/−3) lies 3.85 eV above the valence-band top and 1.80 eV below the conduction-band bottom. It takes more than one electron at once (negative U), and there the charge −2 lies 1.82 eV higher.", "At a charge of −3, it has 2 H at 1.02 Å and 1 P at 1.64 Å, and 3 H atoms have moved 1.7 to 2.2 Å off their sites. At a charge of −1, it has 1 P at 1.59 Å and 1 S at 1.74 Å, and one S atom has moved 0.9 Å away from it. At a charge of 0, with one unpaired electron and 89% of the atoms' spin on one S and one N, it has 1 S at 1.64 Å and 1 P at 1.65 Å, and one S atom has moved 0.9 Å away from it. At a charge of +1, it has 1 S at 1.60 Å and 1 P at 1.67 Å, and one S atom has moved 1.2 Å away from it.", "Formation energy, not settled: 2.57 eV with the Fermi level in mid-gap (1.73 eV at the valence-band top and −3.85 eV at the conduction-band bottom), with a chemical potential, counted from the element at 0 K, of −1.01 eV for N, in equilibrium with elemental P, solid P₃N₉H₁₂ from the Materials Project, solid PN₃H₆S from the Materials Project and solid (NH₄)₂S from OQMD. By these energies the crystal can't form from H₂ and N₂ at 1000 K and 1 bar (−0.71 eV for H and −1.03 eV for N), so the growth that needs the least of those gases is taken, whether or not it is the best. Where the energy is below zero, the defect would form until it had moved the Fermi level.", "At a charge of 0 the defect can capture an electron from the conduction-band bottom, which frees 3.09 eV. Its luminescence isn't settled, since its levels aren't, so these numbers are only for information. The atoms then move, by 3.5 amu^½ Å in mass-weighted distance, and give 1.27 eV to phonons, so the emission peaks at 1.83 eV. Of that relaxation, 0.29 eV is the correction for the cell's size, mostly for the ions' polarisation beyond it. The motion and its forces are only those within the cell. By the forces that set off that motion, the phonons' mean energy is 106 meV, and so the Huang–Rhys factor is 12. That makes the band 0.86 eV wide at half its height in the cold, and 0.88 eV at 300 K. The two states' parabolas cross 0.66 eV up, which is the classical barrier to capture without light. Any error in HSE06's gap passes into these energies.", "At a charge of +3 at least one starting structure didn't settle, or rearranged the whole cell, and is left out. Not every starting structure settled in the search for a distortion that traps a hole at a charge of −3, so a lower state at a charge of −2 may have been missed.", "These further numbers aren't settled. At a charge of −2 the search for a trapped hole found one that is bound by 3.08 eV, but without the hole that structure didn't settle. The distortion that traps the hole costs 2.39 eV, so that its light would peak at 0.18 eV."], "on_the_method": {"known_error": "This sort of defect wasn't checked systematically, but donors' levels deeper than 0.1 eV were 0.4 eV from measured ones on average, and anion vacancies' 0.6 eV; formation energies were 0.5 eV off for Schottky and Frenkel pairs, nearly all in halides, and a like calculation of neutral oxygen vacancies was 0.8 eV off."}}, "run_times": {"this_property": ["Our DFT code, r²SCAN single point, 2 runs (76 atoms): 9 s (18 k-points) and 29 s (60 k-points) on 16 vCPUs (Intel Xeon).", "Our DFT code, r²SCAN single point with band energies, 3 runs (76 atoms): from 8 s (18 k-points, bands at 5 k-points) to 42 s (18 k-points, bands at 68 k-points) on 16 vCPUs, summing to 73 s.", "Our DFT code, HSE06 single point (76 atoms, 8 k-points): 89 s on 32 vCPUs (Intel Xeon).", "Our DFT code, r²SCAN DFPT Γ-point phonons, permittivity and Born charges with their ground state (76 atoms, 18 k-points, further k-points of its own for the field's response): 4.8 min on 16 vCPUs (Intel Xeon).", "pydefect, finite-size charge corrections, 54 runs: 2 to 7 s each on 4 vCPUs, summing to 2.4 min.", "Its runs, timed or not, include those on the perfect crystal, and any on an element, but not those behind its hull of competing phases."]}}